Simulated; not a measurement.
{"formula": "K3ScCr2Se6", "space_group": "C2/m", "property": "band gap", "method": {"name": "HSE06, without phonons or spin–orbit coupling", "program": "dft", "known_error": "In our tests on 44 magnetic insulators of 3d metals, HSE06 missed the measured gap, mostly an edge of absorption, by 0.7 eV on average, and was usually too wide."}, "notes": ["The least direct gap is taken within one spin.", "HSE06's band edges were sought on its k-mesh, at points where the ground state's bands lie at or near their edges, and where its own levels pointed to a narrower gap. So a place that symmetry doesn't fix is usually taken from those bands, and is only rough.", "HSE06 can open a false gap in a magnetic chalcogenide, pnictide or intermetallic compound of V, Cr, Fe, Co or Ni that is really a metal, or make a real gap far too wide: in one of our tests three times the measured one.", "Coordinates of k are in the reciprocal axes of the conventional cell.", "The remaining notes are on the crystal's structure and ground state.", "r²SCAN can choose the wrong magnetic order, or give one to a crystal that really has none."], "caution": "The crystal's structure or ground state is in some doubt; see the notes after the results.", "structure": {"cell": {"a": 6.719, "b": 11.641, "c": 7.814, "beta": 106.72}, "sites": [["K", "2a", 0, 0, 0], ["K", "4g", 0, 0.3372, 0], ["Sc", "2d", 0, 0.5, 0.5], ["Cr", "4h", 0, 0.1669, 0.5], ["Se", "4i", 0.2153, 0, 0.6859], ["Se", "8j", 0.236, 0.3265, 0.6871]], "relaxed_in": "r²SCAN", "starting_structure": "a calculated one from the Alexandria database"}, "values": {"band_gap_eV": 1.76, "gap_type": "indirect", "valence_top_at": "Γ", "conduction_bottom_at": "near k = (0.28, 0.94, 0.26)", "least_direct_gap_eV": 2.06, "least_direct_gap_at": "Γ"}, "ground_state": {"method": "r²SCAN", "program": "dft", "energy_above_hull_meV_per_atom": 19, "band_gap_eV": 1.31, "magnetic_order": "ferromagnetic", "kind_of_order_is_decided_in_this_method": false}, "notes_on_the_results": {"notes": ["Both edges belong to the majority spin.", "The remaining notes are on the crystal's structure and ground state.", "The magnetic order is undecided, since the lowest states are too close to rank with confidence.", "The gap depends on the order: in r²SCAN and on the same k-points, another state, with opposed spins and no net moment, has a gap that is 0.07 eV wider."]}, "run_times": {"this_property": ["HSE06 single point with band energies (12 atoms, 3×3×3 k-mesh, bands at 8 k-points, spin-polarised): 66 s on 16 vCPUs (Intel Xeon).", "PBEsol+U single point (12 atoms, 12 k-points, spin-polarised): 9 s on 4 vCPUs (Intel Xeon).", "HSE06 single point (12 atoms, 3×3×3 k-mesh, spin-polarised): 47 s on 16 vCPUs (Intel Xeon).", "Together these used 31 vCPU-minutes."]}}